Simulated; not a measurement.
{"formula": "Pt4Sb", "space_group": "Imma", "property": "optical response and colour of a metal", "method": {"name": "r²SCAN", "program": "dft", "known_error": "In our tests on 21 metals, its reflectance near 633 nm missed the measured one by 4 percentage points in the median, but by 19 to 28 in copper, TiN and AuAl₂, and in an earlier test by 38 in VN."}, "notes": ["The spectrum is that of independent particles, without local fields or spin–orbit coupling. The free electrons' damping isn't calculated, but taken as 0.1 eV. The transitions between bands are smeared by 0.1 eV, and their lifetimes, which would smooth peaks and dips, are left out.", "A reflectance is a flat surface's at normal incidence, and the colour is that of its mirror reflection in daylight. They and ε are means over polarisations. The film is free-standing and has that mean ε, and the sunlight is AM1.5G. The sphere is far smaller than the wavelength, and a value for a range is a mean over photon energy.", "The lowest plasmon is taken as the first energy at which ε₁ rises through zero with an ε₂ under 2, or under 5 if that zero is sharp. The strongest peak of energy loss can lie far higher. Over 8 eV ε₁ often grazes zero, so the plasmon can be many eV wide, and another zero could have counted. Its energy hasn't been tested against measurement."], "values": {"unscreened_plasma_energy_of_free_electrons_eV": 3.42, "least_unscreened_plasma_energy_over_polarisations_eV": 2.87, "polarisation_of_plasmon_and_onset": "along b", "lowest_plasmon_eV": 13.49, "interband_onset_eV": null, "reflectance_percent": {"450 nm": 59, "550 nm": 60, "633 nm": 62, "650 nm": 63}, "permittivity_at_633_nm": {"ε1": -1.9, "ε2": 33}, "interband_ε2": {"0.5 eV": 65, "0.75 eV": 55, "1 eV": 44, "1.25 eV": 35, "1.5 eV": 37, "2 eV": 31, "3 eV": 19, "5 eV": 8.5}, "plasmonic_quality_−ε1/ε2_at_633_nm": 0.06, "colour_CIELAB": {"L*": 82, "a*": 1, "b*": 1, "C*": 2}, "sunlight_absorbed_by_an_opaque_piece_percent": 38, "daylight_through_a_10_nm_film_percent": 15, "width_of_hyperbolic_range_eV": 0.0, "absorption_of_a_small_sphere_in_water_um2_per_um3": {"400 to 700 nm": 11, "700 to 1350 nm": 3.5}, "mean_interband_ε2_from_800_to_2500_nm": 46}, "structure": {"cell": {"a": 3.814, "b": 5.602, "c": 15.732}, "sites": [["Pt", "4a", 0, 0, 0], ["Pt", "4e", 0, 0.25, 0.406], ["Pt", "8h", 0, 0.0117, 0.1897], ["Sb", "4e", 0, 0.25, 0.6086]], "relaxed_in": "r²SCAN", "starting_structure": "a calculated one from the Alexandria database"}, "ground_state": {"method": "r²SCAN", "program": "dft", "energy_above_hull_meV_per_atom": 114, "magnetic_order": "none"}, "notes_on_the_results": {"notes": ["The free electrons' plasma energy is 3.42 eV (3.6 along a, 3.8 along b and 2.9 along c). The plasmon is given for light polarised along b, where the crystal conducts best. That polarisation's ε₁ first rises through zero at 0.73 eV, but with an ε₂ of 53 that is too damped to count as a plasmon. The lowest zero that is sharp, or has little loss, is the plasmon at 13.49 eV.", "For light polarised along b, the ε₂ of the transitions between bands is already over 1 at 0.3 eV, the lowest energy that is looked at, so no onset is given. A clear window, in which it stays under 1 just above the plasmon, is looked for only where the plasmon lies under 5 eV.", "The absorption of a small sphere of it in water has no strong, clear peak between 0.5 and 5 eV, but rises to 62 μm² per μm³ by 5 eV. The sphere's plasmon needs ε₁ near −3.5 and a small ε₂.", "From 0.44 eV to 0.86 eV, ε₁ is negative for one polarisation and positive for another, and that is the widest of several such stretches. But to count as hyperbolic it has to be larger in size than ε₂ in both, and no such range is 0.05 eV wide. Within that stretch it comes nearest at 0.54 eV, where ε is −16 + 78i along a, −19 + 63i along b and 20 + 67i along c."]}, "run_times": {"this_property": ["r²SCAN single point with independent-particle optics (10 atoms, 384 k-points, 179 bands, k·p interpolation between the k-points): 4.0 min on 4 vCPUs (Intel Xeon)."]}}